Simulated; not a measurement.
{"formula": "MgF2", "space_group": "P4_2/mnm", "property": "point defect", "of": {"defect": "Li on Mg's site"}, "method": {"name": "HSE06 supercell at one k-point, with the atoms relaxed from where r²SCAN left them after a search in PBEsol, and corrected for its size, with r²SCAN's changes of energy in a larger supercell of 192 atoms", "program": "VASP 6.6.1, with our DFT code for the band gap and the permittivities, and pydefect 0.10.1 for the correction", "known_error": "Only two deep acceptors' levels were checked, which were 0.06 and 0.13 eV deeper than measured; it binds localised holes less deeply than our study in r²SCAN, by up to 2 eV in the widest gaps; those tests had no larger supercell and no relaxation in the hybrid."}, "notes": ["Charges from +1 to −1 were calculated, in a supercell of 78 atoms whose images lie 9.7 Å apart. There, at one mean-value k-point, away from Γ, VASP relaxed twelve defect structures with PBEsol, and then, with r²SCAN, the best at each charge that the defect held. A relaxation stops, often at its first step in the second functional, once it is predicted to gain under 4 meV more in the first or 8 meV in the second, and that gain is counted. One that runs out of steps may have up to 50 meV left. The size correction (after Kumagai and Oba) uses a static permittivity of 4.6 to 5.4 by axis.", "This Li has no valence electron left to give once the defect's charge is −1, so at +1 the further holes are on the host's atoms, some of which may have formed a new bond. Only the nearest neighbours are listed, so longer bonds may be left out.", "The remaining notes are on the crystal's structure and ground state.", "The gap of a halide in r²SCAN is typically 25 to 35% too narrow, by our tests."], "caution": "Some of these results are doubtful; see the notes after them.", "values": {"host_band_gap_eV": 9.47, "stable_charges": [1, 0, -1], "further_charges_may_be_stable": true, "transition_levels": [{"charges": "+1/0", "above_valence_band_eV": 0.45, "below_conduction_band_eV": 9.03}, {"charges": "0/-1", "above_valence_band_eV": 0.92, "below_conduction_band_eV": 8.55}], "capture_of_a_carrier": {"charge_before": 0, "captures": "electron", "zero_phonon_line_eV": 8.55, "relaxation_energy_eV": 1.67, "mean_phonon_energy_meV": 55, "huang_rhys_factor": 30.7, "classical_barrier_to_nonradiative_capture_eV": 7.06, "emission_peak_if_radiative_eV": 6.88, "emission_width_at_300_K_eV": 0.8}}, "structure": {"cell": {"a": 4.622, "c": 3.046}, "sites": [["Mg", "2a", 0, 0, 0], ["F", "4f", 0.3029, 0.3029, 0]], "relaxed_in": "r²SCAN", "starting_structure": "a measured one from the Crystallography Open Database"}, "ground_state": {"method": "r²SCAN", "program": "our DFT code", "energy_above_hull_meV_per_atom": 0, "magnetic_order": "none"}, "notes_on_the_results": {"notes": ["VASP then relaxed the perfect cell and four of the defect's structures in HSE06, on the same lattice. The perfect cell's atoms hardly moved. The valence-band top is the perfect cell's highest level, moved by r²SCAN's step from its k-point to the true top, and the gap of 9.5 eV is HSE06's by our DFT code.", "With r²SCAN, VASP also relaxed the states that are stable or nearly so in a larger supercell, of 192 atoms whose images lie 13.1 Å apart, and corrected them likewise. That changed their energies by +0.03 eV at 0 and +0.02 eV at −1. HSE06 wasn't run in that cell, and its energies at those charges are given the same changes.", "As the Fermi level rises through the gap, the defect's charge goes from +1 to 0, then −1. (+1/0) lies 0.45 eV above the valence-band top and 9.03 eV below the conduction-band bottom. (0/−1) lies 0.92 eV above the valence-band top and 8.55 eV below the conduction-band bottom.", "Counting from the valence-band top, the study from r²SCAN's energies, in the same gap, has (0/−1) at 2.89 eV. That study's energy at a charge of 0 isn't plain r²SCAN's, whose self-interaction tends to spread a carrier. The trapped hole's energy is taken from its orbital, as calculated in the same structure without that carrier.", "At a charge of −1, it has 6 F at 1.99 to 2.06 Å, where Mg had 6 F at 1.99 Å. At a charge of 0, with one unpaired electron and 59% of the atoms' spin on one F, it has 6 F at 1.81 to 2.10 Å, where Mg had 6 F at 1.99 Å, and lies 0.3 Å off the site. At a charge of +1, it has 4 F at 1.75 to 2.13 Å, where Mg had 6 F at 1.99 Å, and lies 0.9 Å off the site, and one F atom has moved 1.5 Å off its site.", "The defect's own relaxation in HSE06 gained 0.95 eV at +1, 0.05 eV at 0 and 0.00 eV at −1. With self-interaction taken out, the study in r²SCAN traps a hole 2.89 eV from the valence-band top, at a charge of 0. Methods can differ by half an eV or more on such a carrier, even on one structure.", "At a charge of 0 the defect can capture an electron from the conduction-band bottom, which frees 8.55 eV. The atoms then move, by 2.0 amu^½ Å in mass-weighted distance, and give 1.67 eV to phonons, so the emission peaks at 6.88 eV. Of that relaxation, 0.66 eV is the correction for the cell's size, mostly for the ions' polarisation beyond it. The motion and its forces are only those within the cell. By the forces that set off that motion, the phonons' mean energy is 55 meV, and so the Huang–Rhys factor is 31. That makes the band 0.71 eV wide at half its height in the cold, and 0.80 eV at 300 K. The two states' parabolas cross 7.1 eV up, which is the classical barrier to capture without light. Any error in HSE06's gap passes into these energies. Stiff modes rule the phonons' mean energy, so the Huang–Rhys factor is a lower bound. In our one test, HSE06 put the emission of C in GaN 0.6 eV too low.", "At a charge of +1 at least one starting structure didn't settle, or rearranged the whole cell, and is left out.", "No starting structure put a second hole into the first one's distortion, so a state with two may lie lower than any here, which would deepen its level or add one.", "HSE06 often makes so wide a gap too narrow, by a few tenths of an eV or, in the widest, by over 2 eV, so levels may lie further from one edge or both than is given, and one just inside the true gap may be missed."]}, "run_times": {"this_property": ["Our DFT code, r²SCAN single point (6 atoms, 128 k-points): 5 s on 4 vCPUs (Intel Xeon).", "Our DFT code, HSE06 single point with band energies (6 atoms, 108 k-points, bands at 3 k-points): 8 s on 16 vCPUs (Intel Xeon).", "Our DFT code, r²SCAN single point with band energies (6 atoms, 490 k-points, bands at 4 k-points): 4 s on 4 vCPUs (AMD EPYC 9R45).", "Our DFT code, r²SCAN DFPT Γ-point phonons, permittivity and Born charges with their ground state (6 atoms, 128 k-points, 128-point k-mesh for the density and further k-points of its own for the field's response): 30 s on 4 vCPUs (Intel Xeon).", "pydefect, finite-size charge corrections, 23 runs: 2 to 5 s each on 4 vCPUs (AMD EPYC), summing to 64 s.", "Its runs, timed or not, include those on the perfect crystal, and the semilocal search for the defect's structures."]}}